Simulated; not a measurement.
{"material": "amorphous SiO₂/largely crystalline HfO₂ with an oxide layer of 50% Sc and 50% Ta, at 10.9×10¹⁴ cations/cm²", "family": "thinner and thicker dipole layers between amorphous silica and largely crystalline hafnia", "design": {"dopant": "Ta", "codopant": "Sc", "share": 50, "cations": 12}, "added_cations_1e14_per_cm2": {"Sc": 5.44, "Ta": 5.44}, "method": "Learned potentials made this structure. NEP89 quenched the two films, and PET-MAD relaxed them, and then, with every mass set to 25 u, melted the middle of the stack at 5000 K, held it at 3200 K for 4.5 ps, cooled it to 1400 K in 9 ps and then to 100 K, and relaxed it. r²SCAN at 500 eV (PAW, Γ point, dipole correction) then relaxed it for up to 12 steps, towards 0.12 eV/Å. Atoms tagged 0 stayed where the potentials put them, and those tagged 2 moved as one body. The undoped stacks' and crystalline oxides' values were calculated beforehand in the DFT code, with the same PAW files. A threshold shift is the vacuum step of a blank, which is the same stack with a layer of HfO₂, less this stack's. The blank's layer has as many cations as this one. What HSE06 adds to the blank is taken from a blank with eight. No cell was tested for whether bonds still join the silica to the hafnia.", "check_against_measurements": "At this dose the method failed its check. With La, Al and Y, mean shifts from the blank were 0.37 V off, where predicting no shift gives 0.29, though the three came out in the measured order. From the stack with no layer, which wasn't the check's zero, they were 0.20 V off. The measured values were interpolated or scaled from other doses, and the other elements and quantities are unchecked at this one. Measured with Sc alone, in other stacks: −0.05 V for a whole film of its oxide, with fixed charge taken out (Adachi et al., ECS Transactions 11(4), 157, 2007). Measured with Ta alone, in other stacks: about +0.1 V from a cap of unknown dose (Sato et al., VLSI Symposium 2008).", "limits": "There is no silicon channel, gate metal or fixed charge, and the layer was put at the interface by hand. The potentials have no explicit long-range electrostatics. PET-MAD's energies favour large dipoles more than r²SCAN's do, so it probably exaggerates differences between layers. The slab's free faces can set its gap. The melt's height is fixed by an assumed volume for each oxide, which the added thickness mostly repeats.", "note": "This is one small glass. Its step scatters from glass to glass by 0.6 to 1.2 V, depending on the layer, so only the mean of many is a prediction. A state's shares are as the DFT code divides it among the atoms, and another division would give other shares.", "zero_of_the_shifts": "The blank only adds HfO₂ to HfO₂, which should shift nothing, yet its vacuum step lies 0.41 ± 0.05 V from that of the stack with no layer, for an unknown cause. So the zero of these shifts is unsure by about that much, and those from the blank were mostly more negative than the measured ones. This layer's mean shift is negative from the blank and positive from the stack with no layer, so the calculation doesn't show which way it moves a threshold.", "threshold_shift_of_all_cells_V": {"mean": -0.111, "standard_error": 0.075, "cells": 128, "mean_from_the_stack_with_no_layer": 0.299}, "r2SCAN": {"vacuum_step_hafnia_less_silica_eV": -3.105, "slab_gap_eV": 2.954, "highest_filled_state_shares": {"O": 0.95, "Si": 0.03, "Hf": 0.0, "Sc": 0.02, "Ta": 0.0}, "lowest_empty_state_shares": {"O": 0.35, "Si": 0.0, "Hf": 0.21, "Sc": 0.0, "Ta": 0.44}, "threshold_shift_V": 1.312, "largest_force_left_eV_per_angstrom": 0.068, "dopants": {"Sc": {"effective_coordination_number": 4.42, "oxygen_bond_angstrom": 2.05, "share_of_its_oxygens_on_Si": 0.48, "share_of_its_oxygens_on_Hf": 0.24}, "Ta": {"effective_coordination_number": 4.91, "oxygen_bond_angstrom": 1.936, "share_of_its_oxygens_on_Si": 0.2, "share_of_its_oxygens_on_Hf": 0.53}}, "Si_O_Si_bridges": 40, "oxygens_on_one_Si": 16, "O_O_bonds": 0}, "structure_from_the_learned_potentials": {"cell_angstrom": [10.5, 10.5, 31.0], "elements": "O O O O O O Si Si Si O O O Si O Si Si Si Si O O O O O Si O O O Si O O Si O O O Si O O O Si O O Si O O O O O Si Si O Si O O O O O Si O O Si O Si O Si Si Si O O Si O O O O Hf Hf O Hf Hf O O Hf O O O Hf O O O O O O O Hf O Hf O O O O O Hf Hf O O O Hf Hf Hf O Hf O Hf O O O Hf O Hf O O O O O Hf O O O O O Hf O O Hf O Hf O O O Hf O O Hf Hf O O O Sc Sc O O Ta O Ta Ta O O O O O O O Ta O Sc Sc Ta O Ta Sc O O Sc O O O O O O O O", "tags": "110011000000110100011000011101011011011011000001000010111000010101010111122221121222212121222121212221222112111121121212212111122212111111112212111111111111111111111111111111111111", "positions_angstrom": [[0.107, 5.392, 12.828], [1.002, 3.547, 11.348], [2.245, 6.961, 6.167], [9.739, 0.756, 5.38], [0.395, 1.126, 11.218], [6.591, 10.139, 10.724], [4.377, 3.445, 6.948], [8.325, 4.834, 6.729], [2.793, 5.748, 7.095], [3.972, 4.904, 6.316], [1.731, 2.239, 9.019], [9.006, 8.667, 5.708], [4.906, 5.551, 14.588], [2.349, 9.869, 12.019], [6.05, 4.673, 8.957], [7.375, 0.586, 11.829], [5.438, 9.182, 6.785], [8.047, 7.608, 6.505], [8.058, 1.578, 7.151], [4.169, 0.273, 10.322], [4.516, 6.978, 13.891], [2.16, 9.079, 7.918], [0.265, 2.458, 6.957], [9.608, 6.411, 8.74], [4.755, 3.789, 8.509], [7.085, 3.886, 9.89], [3.306, 5.298, 10.918], [2.014, 8.588, 11.044], [3.973, 8.956, 6.109], [8.822, 3.969, 11.742], [6.451, 1.424, 7.029], [4.584, 10.173, 13.03], [10.409, 8.537, 19.575], [10.213, 9.863, 7.588], [10.249, 6.681, 11.874], [9.73, 2.934, 9.538], [1.187, 9.284, 5.51], [5.49, 6.028, 9.68], [2.31, 2.757, 15.339], [9.506, 5.06, 7.841], [9.633, 6.243, 10.373], [10.256, 3.867, 12.484], [5.422, 9.258, 8.428], [1.712, 4.614, 7.567], [3.032, 2.526, 6.835], [6.487, 8.022, 6.378], [5.645, 2.652, 6.317], [3.886, 6.423, 9.937], [9.346, 2.083, 6.291], [3.34, 6.514, 8.408], [2.411, 8.58, 6.382], [6.914, 4.845, 7.576], [4.805, 4.287, 13.553], [8.411, 7.38, 8.114], [0.913, 9.306, 10.064], [9.296, 7.609, 12.72], [0.604, 2.349, 10.224], [0.404, 7.352, 8.511], [8.251, 6.157, 5.792], [1.647, 2.975, 7.589], [6.047, 0.08, 6.225], [3.666, 0.338, 11.861], [5.942, 1.275, 8.562], [8.376, 3.128, 10.451], [10.173, 9.781, 5.966], [5.56, 10.477, 9.513], [8.738, 3.546, 5.807], [6.405, 5.756, 15.25], [0.667, 8.96, 8.531], [8.019, 1.629, 10.794], [3.422, 7.911, 10.526], [1.926, 3.715, 16.654], [6.697, 8.467, 13.061], [2.003, 4.354, 24.087], [9.0, 4.348, 24.093], [0.251, 0.212, 23.796], [0.256, 6.937, 25.189], [7.069, 7.94, 21.498], [5.469, 9.456, 21.904], [7.254, 5.463, 23.808], [7.079, 10.215, 17.024], [7.254, 0.214, 23.802], [5.506, 5.793, 25.62], [0.236, 2.934, 23.604], [3.752, 1.684, 25.188], [6.218, 6.792, 17.89], [2.001, 0.544, 25.606], [9.949, 1.716, 17.483], [5.5, 2.982, 25.573], [1.938, 9.326, 21.959], [2.011, 8.237, 25.552], [3.77, 8.186, 23.6], [0.248, 1.685, 25.188], [7.745, 3.568, 19.691], [3.761, 6.939, 25.188], [0.274, 3.592, 20.04], [9.007, 8.234, 25.566], [5.581, 3.972, 21.962], [2.007, 5.797, 25.612], [1.995, 2.984, 25.554], [5.507, 9.599, 24.084], [0.448, 7.981, 21.398], [9.003, 0.539, 25.613], [3.756, 0.214, 23.794], [5.511, 8.235, 25.563], [5.536, 0.031, 19.863], [9.013, 10.057, 19.763], [5.506, 4.348, 24.096], [1.203, 7.399, 11.744], [3.719, 2.64, 21.513], [2.364, 4.288, 22.015], [10.369, 2.342, 21.596], [5.498, 0.539, 25.611], [0.042, 0.852, 20.08], [1.116, 5.905, 18.482], [7.25, 1.685, 25.195], [1.831, 1.778, 21.659], [9.002, 9.598, 24.086], [8.871, 6.229, 18.343], [9.009, 5.792, 25.617], [3.76, 2.935, 23.607], [8.482, 1.451, 21.53], [3.758, 5.461, 23.803], [9.154, 5.181, 20.041], [5.76, 1.682, 21.092], [3.694, 5.43, 18.996], [2.4, 7.01, 20.914], [8.994, 2.982, 25.571], [7.248, 2.932, 23.61], [2.005, 9.603, 24.08], [9.025, 9.037, 21.75], [0.253, 5.46, 23.802], [3.677, 8.403, 21.496], [1.083, 9.094, 16.875], [1.93, 5.089, 20.222], [7.104, 9.082, 19.855], [5.271, 10.311, 17.873], [1.094, 6.51, 16.01], [1.889, 1.561, 19.45], [7.916, 6.3, 21.032], [0.25, 8.185, 23.603], [7.259, 6.939, 25.195], [8.192, 2.501, 17.782], [7.26, 8.183, 23.605], [4.024, 9.356, 15.54], [8.994, 9.671, 17.682], [8.403, 8.73, 13.962], [10.382, 0.81, 13.111], [7.26, 1.519, 16.366], [10.087, 2.662, 13.517], [7.614, 6.06, 16.713], [8.93, 3.962, 21.965], [7.186, 2.925, 21.473], [2.325, 5.602, 16.928], [9.81, 10.198, 14.979], [2.937, 3.266, 19.738], [7.436, 0.905, 18.974], [8.066, 4.246, 16.854], [8.61, 10.395, 12.652], [6.494, 1.408, 12.9], [5.249, 7.04, 20.825], [4.654, 6.995, 18.899], [3.367, 7.446, 17.538], [2.936, 3.952, 12.268], [3.266, 9.507, 17.255], [0.297, 0.278, 16.473], [4.102, 8.867, 19.527], [5.198, 8.746, 14.128], [5.013, 2.235, 13.84], [8.801, 7.251, 15.946], [3.814, 2.157, 15.39], [10.386, 7.499, 17.462], [1.289, 1.405, 15.262], [6.688, 9.106, 15.446], [2.1, 3.664, 14.017], [0.15, 6.035, 21.059], [3.909, 5.375, 15.85], [2.056, 0.682, 17.723], [3.575, 1.919, 12.304], [3.629, 0.831, 20.196]]}, "structure_after_r2SCAN": {"cell_angstrom": [10.5, 10.5, 31.0], "elements": "O O O O O O Si Si Si O O O Si O Si Si Si Si O O O O O Si O O O Si O O Si O O O Si O O O Si O O Si O O O O O Si Si O Si O O O O O Si O O Si O Si O Si Si Si O O Si O O O O Hf Hf O Hf Hf O O Hf O O O Hf O O O O O O O Hf O Hf O O O O O Hf Hf O O O Hf Hf Hf O Hf O Hf O O O Hf O Hf O O O O O Hf O O O O O Hf O O Hf O Hf O O O Hf O O Hf Hf O O O Sc Sc O O Ta O Ta Ta O O O O O O O Ta O Sc Sc Ta O Ta Sc O O Sc O O O O O O O O", "tags": "110011000000110100011000011101011011011011000001000010111000010101010111122221121222212121222121212221222112111121121212212111122212111111112212111111111111111111111111111111111111", "positions_angstrom": [[0.026, 5.346, 12.837], [0.958, 3.54, 11.338], [2.245, 6.961, 6.167], [9.739, 0.756, 5.38], [0.412, 1.115, 11.179], [6.516, 10.147, 10.689], [4.377, 3.445, 6.948], [8.325, 4.834, 6.729], [2.793, 5.748, 7.095], [3.972, 4.904, 6.316], [1.731, 2.239, 9.019], [9.006, 8.667, 5.708], [4.886, 5.397, 14.335], [2.362, 9.748, 12.037], [6.05, 4.673, 8.957], [7.373, 0.613, 11.688], [5.438, 9.182, 6.785], [8.047, 7.608, 6.505], [8.058, 1.578, 7.151], [4.077, 0.232, 10.224], [4.44, 6.792, 13.625], [2.16, 9.079, 7.918], [0.265, 2.458, 6.957], [9.608, 6.411, 8.74], [4.755, 3.789, 8.509], [7.064, 3.863, 9.889], [3.314, 5.236, 10.86], [2.03, 8.496, 11.016], [3.973, 8.956, 6.109], [8.783, 3.881, 11.72], [6.451, 1.424, 7.029], [4.657, 10.197, 12.886], [10.279, 8.306, 19.279], [10.213, 9.863, 7.588], [10.291, 6.601, 11.81], [9.746, 2.96, 9.494], [1.187, 9.284, 5.51], [5.508, 6.026, 9.684], [2.267, 2.493, 15.166], [9.506, 5.06, 7.841], [9.644, 6.154, 10.35], [10.206, 3.816, 12.479], [5.422, 9.258, 8.428], [1.712, 4.614, 7.567], [3.032, 2.526, 6.835], [6.487, 8.022, 6.378], [5.645, 2.652, 6.317], [3.906, 6.39, 9.921], [9.346, 2.083, 6.291], [3.34, 6.514, 8.408], [2.411, 8.58, 6.382], [6.914, 4.845, 7.576], [4.765, 4.109, 13.359], [8.411, 7.38, 8.114], [0.928, 9.262, 10.079], [9.397, 7.648, 12.568], [0.59, 2.352, 10.196], [0.404, 7.352, 8.511], [8.251, 6.157, 5.792], [1.647, 2.975, 7.589], [6.047, 0.08, 6.225], [3.61, 0.273, 11.766], [5.942, 1.275, 8.562], [8.375, 3.102, 10.381], [10.173, 9.781, 5.966], [5.508, 10.484, 9.473], [8.738, 3.546, 5.807], [6.397, 5.63, 14.941], [0.667, 8.96, 8.531], [8.064, 1.566, 10.61], [3.477, 7.877, 10.541], [1.927, 3.4, 16.542], [6.623, 8.249, 12.771], [1.904, 4.043, 23.744], [8.901, 4.037, 23.75], [0.152, -0.099, 23.452], [0.158, 6.626, 24.846], [6.972, 7.694, 21.147], [5.372, 9.189, 21.581], [7.155, 5.152, 23.465], [7.015, 10.005, 16.726], [7.155, -0.097, 23.459], [5.407, 5.482, 25.276], [0.137, 2.623, 23.261], [3.654, 1.373, 24.845], [6.186, 6.574, 17.591], [1.902, 0.233, 25.262], [9.899, 1.592, 17.217], [5.401, 2.671, 25.23], [1.841, 9.058, 21.63], [1.912, 7.926, 25.208], [3.671, 7.875, 23.257], [0.149, 1.374, 24.844], [7.642, 3.317, 19.369], [3.662, 6.628, 24.845], [0.222, 3.323, 19.692], [8.908, 7.924, 25.222], [5.5, 3.696, 21.619], [1.908, 5.486, 25.268], [1.896, 2.673, 25.211], [5.408, 9.288, 23.741], [0.348, 7.716, 21.056], [8.904, 0.228, 25.27], [3.657, -0.097, 23.45], [5.412, 7.924, 25.22], [5.42, -0.207, 19.505], [8.914, 9.867, 19.494], [5.407, 4.037, 23.753], [1.275, 7.242, 11.664], [3.643, 2.352, 21.15], [2.242, 4.015, 21.697], [10.306, 2.076, 21.242], [5.399, 0.228, 25.268], [-0.014, 0.612, 19.73], [1.101, 5.68, 18.173], [7.152, 1.374, 24.852], [1.762, 1.513, 21.274], [8.903, 9.287, 23.743], [8.846, 5.981, 18.053], [8.91, 5.481, 25.274], [3.662, 2.624, 23.264], [8.417, 1.159, 21.145], [3.659, 5.15, 23.46], [9.058, 4.928, 19.721], [5.676, 1.386, 20.814], [3.664, 5.191, 18.692], [2.304, 6.754, 20.6], [8.895, 2.671, 25.228], [7.15, 2.621, 23.267], [1.906, 9.292, 23.737], [8.923, 8.786, 21.46], [0.154, 5.149, 23.459], [3.58, 8.141, 21.16], [0.984, 8.835, 16.611], [1.873, 4.846, 19.901], [7.026, 8.851, 19.52], [5.187, 10.042, 17.526], [1.073, 6.199, 15.688], [1.766, 1.434, 19.046], [7.827, 6.049, 20.702], [0.152, 7.874, 23.26], [7.16, 6.628, 24.852], [8.098, 2.291, 17.444], [7.161, 7.872, 23.262], [3.896, 9.074, 15.219], [8.961, 9.592, 17.403], [8.312, 8.665, 13.691], [10.35, 0.77, 13.044], [7.17, 1.296, 16.042], [10.035, 2.611, 13.507], [7.58, 5.866, 16.415], [8.842, 3.672, 21.631], [7.095, 2.644, 21.13], [2.308, 5.316, 16.623], [9.71, 10.031, 14.776], [2.905, 3.069, 19.424], [7.301, 0.691, 18.65], [7.985, 4.039, 16.551], [8.55, 10.361, 12.521], [6.549, 1.506, 12.735], [5.159, 6.791, 20.508], [4.595, 6.76, 18.571], [3.281, 7.205, 17.258], [2.914, 3.866, 12.173], [3.166, 9.26, 16.924], [0.185, 0.042, 16.272], [4.015, 8.625, 19.218], [5.133, 8.574, 13.814], [4.98, 2.058, 13.681], [8.781, 7.083, 15.715], [3.759, 1.884, 15.235], [10.392, 7.191, 17.131], [1.21, 1.17, 15.014], [6.58, 8.922, 15.149], [2.074, 3.532, 13.947], [0.061, 5.771, 20.717], [3.946, 5.164, 15.641], [1.963, 0.429, 17.409], [3.493, 1.841, 12.201], [3.549, 0.652, 19.774]]}, "run_times": ["melt and quench of 2 cells with the learned potential PET-MAD, 64 runs (180 atoms): 2,666 to 7,675 s each on 4 vCPUs (AMD EPYC, Intel Xeon).", "r²SCAN relaxation, 128 runs (180 atoms): 144 to 955 s each on 16 vCPUs (AMD EPYC, Intel Xeon).", "HSE06 single point, 4 runs (180 atoms): 532 to 933 s each on 16 vCPUs (AMD EPYC)."]}